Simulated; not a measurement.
{"material": "amorphous C₄₇Si₂₈N₂₅ at 2.801 g/cm³", "family": "covalent amorphous films", "design": {"base": "C", "second": "Si", "second_percent": 28, "third": "N", "third_percent": 25, "fourth": null, "fourth_percent": 0, "packing": 92}, "nominal_atomic_percent": {"C": 47.0, "N": 25.0, "Si": 28.0}, "method": "One cell of this glass, which learned potentials quenched from the melt and DFT then relaxed. One cell's values scatter about the glass's. Springs hindered gas molecules from forming while it was hot, and where there is Si they also hinder any O from bonding to C or H. The density is an input. So fast a quench leaves far more dangling bonds than a real film has, and the composition may really crystallise or unmix. VASP then calculated the cells in r²SCAN+rVV10 at one k-point, without spin. A cell counts as relaxed if no force is over 0.15 eV/Å. A learned potential proposes how the ions follow a strain or a field, and directions in which it slides are pinned. That can leave one cell's modulus a fifth too high. The moduli are Voigt's averages, an upper bound. Neighbours are counted within 0.4 Å of the sum of their covalent radii but not across four-membered rings, and their means are over the atoms other than hydrogen. The mean bond length averages each kind of bond's median, and leaves out bonds to hydrogen. The formation energy is from the elements' crystals and molecules, whose runs had their own cutoff and k-meshes, with no correction. The electrons' responses are plain r²SCAN's. The spectrum is of independent electrons on a finer mesh, with the empty bands raised by HSE06's shift. The index is at 633 nm, from ε∞ in a finite field, with that spectrum's dispersion. A defect's absorption can pull a cell's index below √ε∞.", "check_against_measurements": {"summary": "Against measurements on deposited films, at their measured densities, this method's mean error, and its root-mean-square error in a change, were: Young's modulus 15% high and 31% (9 cases, and 4 with no value); index 31% high and 76% (10 cases, and 7 with no value); dielectric constant κ 4% low and 23% (13 cases, and 1 with no value). Over amorphous materials of all sorts, they were 1% high and 2% for 50 bond lengths, and 1% high and 13% for 53 coordination numbers. The index did no better than predicting no change. No formation energy or thermal conductivity was compared.", "properties": {"Young's modulus": {"bar": "missed, with an error in a change of 31%, against a bar of 22% and 143% for predicting no change", "least_change_taken_as_resolved": "37%"}, "dielectric constant κ": {"bar": "missed, with an error in a change of 23%, against a bar of 15% and 40% for predicting no change", "least_change_taken_as_resolved": "27%"}, "mean bond length": {"bar": "missed, with an error in a change of 2.7% among films, against a bar of 2% and 22% for predicting no change", "least_change_taken_as_resolved": "4%"}, "mean coordination number": {"bar": "missed, with an error in a change of 13% (15% among films), against a bar of 10% and 69% for predicting no change", "least_change_taken_as_resolved": "17%"}}, "failed": {"refractive index": "an error in a change of 76%, against a bar of 3.5% and 18% for predicting no change"}}, "caution": "Some of these results are doubtful; see the notes after them.", "atoms_in_the_cell": {"C": 46, "N": 24, "Si": 27}, "density_g_per_cm3": 2.801, "youngs_modulus_gpa": 252.55, "mean_coordination": 3.381, "mean_bond_length_angstrom": 1.653, "formation_energy_ev_per_atom": -0.072, "pressure_gpa": 8.659, "bulk_modulus_gpa": 205.971, "shear_modulus_gpa": 97.461, "hse06_gap_between_levels_at_gamma_ev": 0.493, "failures": ["It gave no response to a field. Its gap in r²SCAN is under 0.25 eV, which is too narrow for a finite field."], "structure_from_the_learned_potential": {"cubic_cell_side_angstrom": 9.921, "positions_angstrom": {"C": [[7.358, 1.453, 5.48], [9.647, 0.882, 7.771], [1.686, 2.279, 5.921], [2.527, 5.282, 7.36], [2.015, 7.056, 3.348], [0.086, 7.864, 1.252], [8.473, 3.596, 5.919], [8.791, 2.019, 7.412], [8.317, 2.015, 9.4], [9.34, 7.069, 0.293], [6.382, 6.295, 1.453], [9.085, 8.447, 6.498], [9.41, 5.589, 0.033], [9.361, 9.702, 9.84], [1.034, 5.126, 9.504], [0.063, 1.982, 3.99], [6.762, 1.969, 4.124], [2.769, 6.944, 2.122], [1.046, 0.427, 1.474], [2.772, 2.991, 5.581], [2.565, 6.909, 4.606], [9.732, 3.834, 5.474], [0.796, 1.584, 0.235], [8.003, 4.743, 6.644], [0.18, 9.246, 0.97], [3.956, 9.096, 1.31], [8.816, 7.067, 6.877], [3.7, 7.737, 1.47], [8.034, 6.774, 8.194], [9.049, 9.405, 7.548], [0.219, 5.163, 5.665], [8.83, 8.926, 8.85], [8.654, 7.624, 9.16], [6.995, 7.206, 2.306], [1.941, 1.596, 9.234], [9.526, 4.687, 1.316], [9.071, 5.816, 6.306], [6.681, 4.973, 1.131], [8.073, 2.251, 6.231], [8.546, 2.995, 8.423], [9.521, 1.117, 9.372], [8.158, 4.32, 8.12], [1.662, 5.261, 8.321], [8.378, 5.418, 8.858], [0.519, 2.66, 5.057], [3.626, 7.792, 5.0]], "N": [[4.385, 3.158, 7.945], [2.855, 1.511, 3.042], [4.158, 5.147, 0.055], [5.916, 9.083, 4.043], [6.664, 0.03, 1.161], [5.423, 3.908, 5.495], [4.769, 1.076, 6.025], [6.396, 6.517, 5.078], [4.747, 3.749, 2.751], [2.675, 9.668, 7.034], [2.61, 3.988, 4.548], [8.447, 9.717, 3.377], [2.332, 3.743, 1.575], [1.096, 9.407, 4.472], [9.096, 7.179, 4.02], [7.485, 4.631, 3.598], [5.127, 0.447, 8.689], [5.491, 7.815, 9.358], [0.521, 5.358, 2.193], [5.411, 5.772, 7.544], [5.589, 8.487, 6.774], [5.577, 2.51, 0.435], [3.091, 1.557, 0.001], [8.021, 2.398, 1.896]], "Si": [[6.059, 3.631, 3.918], [4.147, 4.863, 8.24], [5.374, 7.873, 5.147], [6.143, 7.288, 7.922], [9.347, 8.777, 4.626], [6.994, 8.991, 2.628], [5.917, 0.611, 4.865], [2.419, 8.939, 5.49], [5.191, 4.04, 1.088], [6.252, 5.208, 6.183], [2.031, 5.384, 5.462], [3.101, 3.253, 3.027], [4.517, 9.771, 7.211], [5.356, 9.346, 0.164], [2.077, 5.446, 1.29], [0.319, 6.913, 2.793], [4.439, 2.749, 6.272], [0.879, 3.417, 0.686], [8.339, 1.543, 3.355], [2.91, 0.601, 1.518], [7.988, 4.127, 2.01], [1.585, 1.118, 7.41], [4.86, 6.696, 0.536], [1.245, 0.822, 3.314], [4.57, 1.975, 9.148], [7.556, 6.361, 3.795], [7.035, 1.666, 0.746]]}}, "structure_relaxed_by_dft": {"cubic_cell_side_angstrom": 9.921, "positions_angstrom": {"C": [[7.306, 1.494, 5.528], [9.681, 0.928, 7.731], [1.704, 2.292, 5.887], [2.672, 5.288, 7.252], [1.987, 7.014, 3.336], [9.832, 7.96, 1.322], [8.46, 3.596, 5.986], [8.572, 1.981, 7.621], [8.242, 1.888, 9.185], [9.06, 7.186, 0.389], [6.335, 6.237, 1.523], [9.087, 8.472, 6.496], [8.914, 5.756, 0.211], [9.433, 9.727, 9.773], [1.461, 4.951, 9.482], [0.031, 2.025, 3.993], [6.769, 1.968, 4.143], [2.73, 6.989, 2.146], [1.031, 0.481, 1.463], [2.788, 3.009, 5.573], [2.478, 6.991, 4.668], [9.726, 3.808, 5.542], [0.817, 1.626, 0.192], [8.066, 4.757, 6.729], [0.166, 9.294, 0.969], [3.959, 9.081, 1.293], [8.814, 7.089, 6.921], [3.706, 7.719, 1.478], [7.98, 6.84, 8.183], [9.062, 9.448, 7.518], [0.246, 5.136, 5.755], [8.807, 8.989, 8.822], [8.505, 7.741, 9.172], [7.042, 7.15, 2.325], [1.992, 1.576, 9.216], [9.434, 4.781, 1.206], [9.115, 5.815, 6.388], [6.641, 4.91, 1.253], [7.948, 2.292, 6.352], [8.616, 3.128, 8.521], [9.584, 1.13, 9.311], [8.207, 4.384, 8.188], [1.871, 5.178, 8.289], [8.235, 5.549, 8.938], [0.515, 2.67, 5.07], [3.673, 7.822, 4.805]], "N": [[4.437, 3.104, 7.928], [2.829, 1.528, 3.045], [4.238, 5.087, 0.04], [5.974, 9.062, 4.04], [6.68, 9.898, 1.127], [5.45, 3.896, 5.495], [4.732, 1.047, 5.974], [6.45, 6.483, 5.1], [4.724, 3.708, 2.761], [2.647, 9.6, 6.979], [2.628, 4.018, 4.559], [8.459, 9.707, 3.376], [2.24, 3.78, 1.636], [1.063, 9.44, 4.44], [9.108, 7.168, 4.096], [7.537, 4.574, 3.642], [5.113, 0.384, 8.638], [5.466, 7.764, 9.351], [0.42, 5.429, 2.118], [5.454, 5.731, 7.553], [5.532, 8.439, 6.732], [5.584, 2.449, 0.435], [3.119, 1.517, 9.905], [8.059, 2.338, 1.84]], "Si": [[6.053, 3.617, 3.912], [4.18, 4.816, 8.222], [5.395, 7.825, 5.089], [6.098, 7.281, 7.891], [9.343, 8.791, 4.634], [7.011, 8.955, 2.613], [5.955, 0.577, 4.885], [2.36, 8.813, 5.414], [5.171, 3.977, 1.099], [6.296, 5.18, 6.204], [2.058, 5.423, 5.491], [3.059, 3.271, 3.037], [4.457, 9.725, 7.149], [5.352, 9.299, 0.134], [2.002, 5.49, 1.294], [0.252, 6.941, 2.804], [4.458, 2.726, 6.253], [0.849, 3.498, 0.556], [8.33, 1.535, 3.342], [2.922, 0.597, 1.547], [8.004, 4.059, 2.034], [1.61, 1.102, 7.332], [4.868, 6.644, 0.555], [1.212, 0.864, 3.319], [4.618, 1.922, 9.111], [7.601, 6.324, 3.818], [7.07, 1.605, 0.674]]}}, "notes_on_the_results": {"known_limit": "A later test found that the cells of amorphous C₄₇Si₂₈N₂₅ at 2.801 g/cm³ (a packing of 92) have partly unmixed. On average, C is 66% of the atoms in a cell's richer half and 25% in the other, where a random mix would give about 55% and 39%. The means over the cells may therefore depend on their size, and needn't be a uniform film's. "}, "run_times": ["melt and quenches on learned NEPs in LAMMPS, and an anneal on PET-MAD-S 1.6, 6 runs (96 to 103 atoms): 5,993 to 13,216 s each on 4 vCPUs (AMD EPYC).", "r²SCAN+rVV10 relaxation in VASP, 6 runs (96 to 103 atoms): 404 to 2,010 s each on 16 vCPUs (AMD EPYC).", "r²SCAN response to a field in VASP, 3 runs (96 to 103 atoms): 1,073 to 1,682 s each on 16 vCPUs (AMD EPYC, Intel Xeon).", "r²SCAN+rVV10 force constants in VASP, 3 runs (96 to 103 atoms): 398 to 561 s each on 16 vCPUs (AMD EPYC, Intel Xeon).", "r²SCAN+rVV10 elastic constants in VASP, 6 runs (96 to 103 atoms): 593 to 1,331 s each on 16 vCPUs (AMD EPYC, Intel Xeon).", "HSE06 levels in VASP, 4 runs (96 to 103 atoms): 76 to 131 s each on 16 vCPUs (AMD EPYC).", "r²SCAN optical spectrum in VASP, 4 runs (96 to 103 atoms): 266 to 668 s each on 16 vCPUs (AMD EPYC, Intel Xeon).", "r²SCAN response to a field in VASP, with no result: 65 s on 16 vCPUs (AMD EPYC)."]}